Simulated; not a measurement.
{"formula": "CuTi4Se8", "space_group": "F-43m", "property": "band gap", "method": {"name": "HSE06, without phonons or spin–orbit coupling", "program": "dft", "known_error": "In our tests HSE06 left no gap in two magnets that are measured to have one of about 1 eV or more."}, "notes": ["The calculation keeps the crystal's symmetry, so it could miss a gap that needs orbitals or charges to order, or atoms to pair."], "caution": "Some of these results are doubtful; see the notes after them.", "structure": {"cell": {"a": 10.42}, "sites": [["Cu", "4a", 0, 0, 0], ["Ti", "16e", 0.3795, 0.3795, 0.3795], ["Se", "16e", 0.1302, 0.1302, 0.1302], ["Se", "16e", 0.6234, 0.6234, 0.6234]], "relaxed_in": "r²SCAN", "starting_structure": "a calculated one from the Alexandria database"}, "values": {"band_gap_eV": 0.0, "sizes_of_the_largest_moments_within_atomic_spheres_μB": {"Ti": 0.23}}, "ground_state": {"method": "r²SCAN", "program": "dft", "energy_above_hull_meV_per_atom": 5, "band_gap_eV": 0.0, "magnetic_order": "ferromagnetic", "kind_of_order_is_decided_in_this_method": false}, "notes_on_the_results": {"notes": ["It isn't counted as a half-metal in HSE06: the minority spin has a gap of 0.24 eV, but the Fermi level lies at or beyond its upper edge.", "HSE06's state is the lower of two that were found with the d or f orbitals filled differently, by 1 meV per atom.", "The remaining notes are on the crystal's structure and ground state.", "The magnetic order is undecided, since the lowest states are too close to rank with confidence. DFT often gives a metal weak moments that the real one lacks, so this one's may not be real."]}, "run_times": {"this_property": ["HSE06 single point with band energies (13 atoms, 4×4×4 k-mesh, bands at 3 k-points, spin-polarised): 3.4 min on 16 vCPUs (AMD EPYC).", "PBEsol+U single point, 3 runs (13 atoms, 2×2×2 k-mesh, spin-polarised): 10 s to 4.0 min each on 4 vCPUs (Intel Xeon), summing to 7.2 min.", "PBEsol+U search for the lowest filling of the orbitals (13 atoms, 2×2×2 k-mesh, spin-polarised, light settings): 3.9 min on 4 vCPUs (AMD EPYC 9R45).", "PBEsol+U single point, 3 runs (13 atoms, 2×2×2 k-mesh, spin-polarised): 7 to 10 s each on 4 vCPUs, summing to 25 s.", "HSE06 single point with band energies (13 atoms, 4×4×4 k-mesh, bands at 3 k-points, spin-polarised): 2.4 min on 32 vCPUs (AMD EPYC).", "Together these used 2.9 vCPU-hours."]}}